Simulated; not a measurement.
{"formula": "Ni3Al", "space_group": "Pm-3m", "property": "relaxed structure and ground state", "method": {"name": "r²SCAN+rVV10", "program": "dft", "in_general": "The crystal is relaxed with density functional theory in a plane-wave PAW code, using r²SCAN+rVV10, with spin. That is r²SCAN, a meta-GGA functional, with the nonlocal rVV10 term for dispersion forces. DFT starts from a learned potential's guess (PET-MAD or PET-OMat) where that lies near the starting structure, and from the starting structure too where the guess goes far. A few collinear magnetic orders are tried wherever a moment survives, and the relaxation keeps the starting symmetry unless such an order lowers it. All this is at 0 K, for perfectly ordered crystals, without zero-point energy, spin–orbit coupling or a Hubbard U.", "caveats": ["In our tests, without rVV10, r²SCAN made most magnetic metals' net moments too large, a few by over half. A weak moment can be several times too large, and even a large one may not be real."]}, "notes": ["In our tests, without rVV10, r²SCAN made most magnetic metals' net moments too large, a few by over half. A weak moment can be several times too large, and even a large one may not be real."], "structure": {"cell": {"a": 3.516}, "sites": [["Ni", "3c", 0, 0.5, 0.5], ["Al", "1a", 0, 0, 0]], "relaxed_in": "r²SCAN+rVV10", "starting_structure": "a calculated one from the Materials Project", "before_relaxation": {"space_group": "Pm-3m", "cell": {"a": 3.523}, "sites": [["Ni", "3c", 0, 0.5, 0.5], ["Al", "1a", 0, 0, 0]]}}, "values": {"volume_Å3_per_atom": 10.87, "density_g_per_cm3": 7.76, "formation_energy_eV_per_atom": -0.42, "cohesive_energy_eV_per_atom": 5.04, "band_gap_eV": 0.0, "magnetic_order": "ferromagnetic", "net_spin_moment_μB_per_formula_unit": 0.89, "largest_atomic_spin_moment_μB": 0.36}, "notes_on_the_results": {"notes": ["Relaxed Ni₃Al: space group Pm-3m, 4 atoms in the primitive cell, 10.87 Å³ per atom, 7.76 g/cm³", "Neighbours: Ni has 8 Ni at 2.49 Å and 4 Al at 2.49 Å [cuboctahedron]. Al has 12 Ni at 2.49 Å [cuboctahedron]. The shortest Al–Al distance is 3.52 Å.", "Formation energy: −0.420 eV per atom, from ferromagnetic fcc Ni (space group Fm-3m) and fcc Al (space group Fm-3m).", "Cohesive energy: 5.04 eV per atom, from free atoms. The elements' own are Ni 4.91, Al 3.74. The calculated values leave out spin–orbit coupling.", "Magnetism: ferromagnetic, with a net moment of 0.89 μB per formula unit (μ₀M = 0.239 T). The moments within atomic spheres, whose radii are about 0.4 of each atom's shortest bond and so grow with it, are Ni 0.36, Al −0.03 μB.", "This is the lowest state found from eight collinear starts. On the structure relaxed from parallel spins, rougher runs with fewer k-points give the states these energies in meV per Ni, by the share of Ni–Ni pairs that are opposed: parallel, 0; 1/4 at 2.49 Å (0.2 μB on Ni), +23; no moments, +28. With each relaxed and with the full k-points, the best other state lies 27 meV per Ni higher. An order that turns over less often, as with two layers up and two down, or unevenly, as with one spin in four, lies closer to parallel spins, at +23 meV per Ni in the rougher runs, but isn't counted as the best other state.", "Band gap (r²SCAN+rVV10): none, so it is a metal. The density of states at the Fermi level, averaged over about 0.1 eV, is 0.50 per eV per atom. Its spin polarisation is 60%, in favour of the minority spin."]}, "run_times": {"this_calculation": ["r²SCAN+rVV10 single point, 10 runs: from 3 s (4 atoms, 686 k-points, light settings) to 71 s (8 atoms, 432 k-points, spin-polarised, light settings) on 4 vCPUs, summing to 3.5 min.", "r²SCAN+rVV10 single point (16 atoms, 256 k-points, spin-polarised, light settings): 15 s on 16 vCPUs (Intel Xeon).", "r²SCAN+rVV10 relaxation (4 atoms, 864 k-points, spin-polarised, 5 steps): 17 s on 4 vCPUs (AMD EPYC).", "r²SCAN+rVV10 relaxation, 2 runs (4 atoms, 5,324 k-points, 4 steps): 14 s and 22 s (spin-polarised) on 16 vCPUs (Intel Xeon).", "r²SCAN+rVV10 single point with band energies (4 atoms, 5,324 k-points, bands at 176 k-points, spin-polarised): 22 s on 4 vCPUs (AMD EPYC).", "Together these used 30 vCPU-minutes."]}}